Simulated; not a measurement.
{"formula": "ScCuAg2", "space_group": "I-4m2", "property": "Bader charges", "method": {"name": "r²SCAN, with Bader's analysis of the density", "program": "our DFT code", "known_error": "In our tests on over 100 crystals, our DFT code's and VASP's mean charges of an element differed by 0.01 e in the median, and by about 0.3 e at most, in perchlorates, where our DFT code's match a calculation with all the electrons."}, "notes": ["A Bader charge is not an oxidation state: in a salt it's usually smaller, and in an alloy it also counts how the atoms share the space.", "Our own script averages the atoms' charges, and gives any maximum of the density on a bond between two like atoms of a non-metal or metalloid to those atoms.", "Electrons between the atoms, as in an electride, count as an atom's unless the density has a maximum there."], "values": {"mean_charges_e": {"Sc": 1.6, "Cu": -0.41, "Ag": -0.59}, "mean_basin_volumes_Å3": {"Sc": 10.9, "Cu": 16.3, "Ag": 19.8}}, "structure": {"cell": {"a": 4.11, "c": 7.92}, "sites": [["Sc", "2a", 0, 0, 0], ["Cu", "2c", 0, 0.5, 0.25], ["Ag", "2b", 0, 0, 0.5], ["Ag", "2d", 0, 0.5, 0.75]], "relaxed_in": "r²SCAN", "starting_structure": "a calculated one from the Alexandria database"}, "ground_state": {"method": "r²SCAN", "program": "our DFT code", "energy_above_hull_meV_per_atom": 109, "magnetic_order": "none"}, "run_times": {"this_property": ["Our DFT code, r²SCAN single point with Bader charges (4 atoms, 3,456 k-points): 39 s on 4 vCPUs (AMD EPYC)."]}}